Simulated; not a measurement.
{"formula": "ScHf2Ag", "space_group": "Pmma", "property": "electric field gradients and quadrupole couplings", "method": {"name": "r²SCAN", "program": "dft", "known_error": "In our tests on 74 crystals, 83 quadrupole couplings of various elements lay typically 10% from the measured ones, and within 25% four times in five, though small ones can be far off."}, "notes": ["The gradients are for atoms at rest. Vzz is the tensor's principal value of largest size. A coupling is the size of eQVzz/h, for the isotope's tabulated quadrupole moment Q (Stone, IAEA, INDC(NDS)-0833, 2021). A site's number counts its element's sites in the structure's order.", "Spin–orbit coupling is left out, which can move the gradients at and beside Hf. In our tests it moved some heavy elements' by next to nothing, and Bi's in Bi₂Se₃ by over half."], "caution": "Some of these results are doubtful; see the notes after them.", "values": {"sites": {"Sc": {"Vzz_1e21_V_per_m2": -2.31, "asymmetry": 0.48, "Vzz_axis": "along c", "isotope": "45Sc", "quadrupole_coupling_size_MHz": 12.3, "highest_NQR_line_MHz": 2.57}, "Hf1": {"Vzz_1e21_V_per_m2": -15.7, "asymmetry": 0.34, "isotope": "177Hf", "quadrupole_coupling_size_MHz": 1281, "highest_NQR_line_MHz": 271}, "Hf2": {"Vzz_1e21_V_per_m2": 9.21, "asymmetry": 0.24, "isotope": "177Hf", "quadrupole_coupling_size_MHz": 750, "highest_NQR_line_MHz": 160}, "Ag": {"Vzz_1e21_V_per_m2": -1.06, "asymmetry": 0.55}}}, "structure": {"cell": {"a": 4.988, "b": 3.218, "c": 10.553}, "sites": [["Sc", "2e", 0.25, 0, 0.142], ["Hf", "2e", 0.25, 0, 0.6685], ["Hf", "2f", 0.25, 0.5, 0.4117], ["Ag", "2f", 0.25, 0.5, 0.906]], "relaxed_in": "r²SCAN", "starting_structure": "a calculated one from the Alexandria database"}, "ground_state": {"method": "r²SCAN", "program": "dft", "energy_above_hull_meV_per_atom": 43, "magnetic_order": "none"}, "notes_on_the_results": {"notes": ["At Hf1, Hf2 and Ag, a coarser mesh of k-points may change the gradient by up to a quarter, or by 0.04 × 10²¹ V/m² where it is small."]}, "run_times": {"this_property": ["r²SCAN single point with electric field gradients, 2 runs (8 atoms): 15 s (1,120 k-points) and 27 s (2,400 k-points) on 16 vCPUs (AMD EPYC)."]}}